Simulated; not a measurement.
{"formula": "RaSr2S3", "space_group": "P-3m1", "property": "electric field gradients and quadrupole couplings", "method": {"name": "r²SCAN+rVV10", "program": "dft", "known_error": "In our tests on 74 crystals, 83 quadrupole couplings of various elements lay typically 10% from the measured ones, and within 25% four times in five, though small ones can be far off."}, "notes": ["The gradients are for atoms at rest. Vzz is the tensor's principal value of largest size. A coupling is the size of eQVzz/h, for the isotope's tabulated quadrupole moment Q (Stone, IAEA, INDC(NDS)-0833, 2021). A site's number counts its element's sites in the structure's order.", "We haven't compared a gradient at Ra with measurement, so the known error doesn't cover it.", "The values leave out spin–orbit coupling.", "The remaining notes are on the crystal's structure and ground state.", "Nearly all the compounds of Ra from which the hull is built are copies of like elements' compounds, so a missing competing phase is likelier than usual.", "The gap in r²SCAN+rVV10 is typically 20 to 30% too narrow, by our tests."], "values": {"sites": {"Ra": {"Vzz_1e21_V_per_m2": -15.9, "asymmetry": 0.0}, "Sr": {"Vzz_1e21_V_per_m2": 1.1, "asymmetry": 0.0, "isotope": "87Sr", "quadrupole_coupling_size_MHz": 8.08, "highest_NQR_line_MHz": 1.35}, "S1": {"Vzz_1e21_V_per_m2": -0.72, "asymmetry": 0.0, "Vzz_axis": "along c", "isotope": "33S", "quadrupole_coupling_size_MHz": 1.21, "highest_NQR_line_MHz": 0.606}, "S2": {"Vzz_1e21_V_per_m2": 0.25, "asymmetry": 0.0, "Vzz_axis": "along c", "isotope": "33S", "quadrupole_coupling_size_MHz": 0.416, "highest_NQR_line_MHz": 0.208}}}, "structure": {"cell": {"a": 4.375, "c": 10.809}, "sites": [["Ra", "1a", 0, 0, 0], ["Sr", "2d", "1/3", "2/3", 0.343], ["S", "1b", 0, 0, 0.5], ["S", "2d", "1/3", "2/3", 0.8136]], "relaxed_in": "r²SCAN+rVV10", "starting_structure": "a guess, made by putting other elements into another crystal's structure, with its cell estimated from like compounds, by learned potentials and a fit to DFT's volumes"}, "ground_state": {"method": "r²SCAN+rVV10", "program": "dft", "energy_above_hull_meV_per_atom": 25, "magnetic_order": "none"}, "notes_on_the_results": {"notes": ["By Löwdin's projections, S1's p orbital along the axis of Vzz holds 1.63 electrons, and the two across it 1.61 each on average; S2's p orbital along the axis of Vzz holds 1.61 electrons, and the two across it 1.61 each on average. These counts move charge from anions to cations, so they compare only between sites with like neighbours, and to about 0.03 electron. In our tests an imbalance of under 0.2 electron followed the gradient poorly."]}, "run_times": {"this_property": ["r²SCAN+rVV10 single point with electric field gradients (6 atoms, 243 k-points): 12 s on 4 vCPUs (Intel Xeon).", "r²SCAN+rVV10 single point (6 atoms, 243 k-points): 22 s on 4 vCPUs (Intel Xeon).", "Together these used 2.3 vCPU-minutes."]}}